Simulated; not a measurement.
{"formula": "Ba3Lu4O9", "space_group": "R32", "property": "infrared spectrum", "method": {"name": "r²SCAN, from the harmonic vibrations at Γ and the Born charges", "program": "dft", "known_error": "In our tests of r²SCAN on 200 measured infrared and Raman lines of 41 crystals, half of the frequencies were within 1.6% and nine in ten within 7%, soft ones worst, but no intensity was compared with a measurement."}, "notes": ["By symmetry, the optical modes are 7A1, seen in Raman spectra alone; 8A2, seen in infrared spectra alone; and 15E, seen in both Raman and infrared spectra.", "The lines are at their harmonic, transverse frequencies. Stability away from Γ wasn't calculated. Only some are described one by one, mostly the strongest. Intensities are areas, averaged over directions and for a mole of the formula as it's written. A relative one has the largest as 100. Brackets give the direction of the field that is absorbed. Only the main shares of the kinetic energy are given. A line with no motion named may still stretch bonds.", "The remaining notes are on the crystal's structure and ground state.", "The gap in r²SCAN is typically 20 to 30% too narrow, by our tests."], "caution": "Some of these results are doubtful; see the notes after them.", "values": {"infrared_active_lines": 23, "strongest_line_cm-1": 250, "its_intensity_km_per_mol": 3333, "total_intensity_km_per_mol": 12256, "highest_polar_longitudinal_frequency_cm-1": 690, "lines": [{"frequency_cm-1": 25, "symmetry": "A2 (∥ c)", "relative_intensity": 4, "raman_active": false, "kinetic_energy": "Ba 73%, O 20%"}, {"frequency_cm-1": 74, "symmetry": "E (⊥ c)", "relative_intensity": 11, "raman_active": true, "kinetic_energy": "Ba 41%, Lu 38%, O 21%"}, {"frequency_cm-1": 129, "symmetry": "E (⊥ c)", "relative_intensity": 5, "raman_active": true, "kinetic_energy": "Lu 57%, Ba 30%"}, {"frequency_cm-1": 159, "symmetry": "E (⊥ c)", "relative_intensity": 5, "raman_active": true, "kinetic_energy": "O 77%, Lu 22%"}, {"frequency_cm-1": 229, "symmetry": "E (⊥ c)", "relative_intensity": 57, "raman_active": true, "kinetic_energy": "O 90%"}, {"frequency_cm-1": 250, "symmetry": "A2 (∥ c)", "relative_intensity": 100, "raman_active": false, "kinetic_energy": "O 81%, Lu 17%", "motion": "stretches Lu–O"}, {"frequency_cm-1": 275, "symmetry": "E (⊥ c)", "relative_intensity": 60, "raman_active": true, "kinetic_energy": "O 90%"}, {"frequency_cm-1": 464, "symmetry": "E (⊥ c)", "relative_intensity": 85, "raman_active": true, "kinetic_energy": "O 97%", "motion": "stretches Lu–O"}, {"frequency_cm-1": 572, "symmetry": "A2 (∥ c)", "relative_intensity": 21, "raman_active": false, "kinetic_energy": "O 99%", "motion": "stretches Lu–O"}, {"frequency_cm-1": 690, "symmetry": "A2 (∥ c)", "relative_intensity": 0, "raman_active": false, "kinetic_energy": "O 99%", "motion": "stretches Lu–O"}], "all_absorbing_lines_cm-1": [25, 74, 78, 78, 105, 121, 129, 133, 159, 186, 186, 204, 229, 250, 275, 329, 344, 408, 464, 513, 520, 572, 690], "their_relative_intensities": [4, 11, 0, 2, 4, 2, 5, 2, 5, 3, 2, 0, 57, 100, 60, 1, 0, 1, 85, 1, 4, 21, 0]}, "structure": {"cell": {"a": 6, "c": 24.89}, "sites": [["Ba", "3a", 0, 0, 0], ["Ba", "6c", 0, 0, 0.4183], ["Lu", "6c", 0, 0, 0.157], ["Lu", "6c", 0, 0, 0.2819], ["O", "9d", 0.5498, 0, 0], ["O", "18f", 0.0122, 0.4611, 0.4436]], "relaxed_in": "r²SCAN", "starting_structure": "a calculated one from the Open Quantum Materials Database"}, "ground_state": {"method": "r²SCAN", "program": "dft", "energy_above_hull_meV_per_atom": 8, "magnetic_order": "none"}, "notes_on_the_results": {"notes": ["The second strongest line, at 464 cm⁻¹, is 85% as strong as the strongest, so a small error could make them change places.", "The Born charges, as means over directions and each element's atoms, are 2.74 for Ba, 3.57 for Lu and −2.50 for O.", "The polar mode at 25 cm⁻¹ is so soft that a small error in the forces would move it far.", "The remaining notes are on the crystal's structure and ground state.", "The crystal lies 8 meV per atom above another structure of this formula, one from the Materials Project in space group R3."]}, "run_times": {"this_property": ["r²SCAN DFPT Γ-point phonons, permittivity and Born charges with their ground state (16 atoms, 49 k-points, 64-point k-mesh for the field's response in a reduced basis): 14 min on 16 vCPUs (AMD EPYC)."]}}